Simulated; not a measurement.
{"formula": "CuZnTi(PO4)3", "space_group": "R3c", "property": "effective masses", "method": {"name": "r²SCAN without spin–orbit coupling or phonons, as the bare bands' conductivity masses, averaged over each edge's carriers at 300 K", "program": "The DFT code and BoltzTraP2 26.3.1"}, "notes": ["A carrier's mass is the harmonic mean over directions.", "The distance to the next band is the least at one k-point, among the states within 0.1 eV of the edge.", "The moments are held in their order, which a real crystal may have lost at 300 K. Another order, even of nearly the same energy, can halve or double a heavy mass.", "Coordinates of k are in the reciprocal axes of the conventional cell.", "The remaining notes are on the crystal's structure and ground state.", "r²SCAN can choose the wrong magnetic order, or give one to a crystal that really has none."], "caution": "Some of these results are doubtful; see the notes after them.", "values": {"electron_mass_mₑ": 12, "electron_masses_by_direction_mₑ": {"in the ab plane": 11, "along c": 16}, "electron_density_of_states_mass_mₑ": 16, "effective_density_of_conduction_states_at_300_K_per_cm3": 1.6e+21, "conduction_bottom_at": "zone-boundary point k = (0, 0.5, 1)", "distance_to_the_next_conduction_band_of_its_spin_eV": 0.0, "hole_mass_mₑ": 3.1, "hole_masses_by_direction_mₑ": {"in the ab plane": 2.2, "along c": 13}, "hole_density_of_states_mass_mₑ": 3.3, "effective_density_of_valence_states_at_300_K_per_cm3": 1.5e+20, "valence_top_at": "Γ", "distance_to_the_next_valence_band_of_its_spin_eV": 0.04}, "structure": {"cell": {"a": 8.504, "c": 20.391}, "sites": [["Cu", "6a", 0, 0, 0.0017], ["Zn", "6a", 0, 0, 0.142], ["Ti", "6a", 0, 0, 0.2876], ["P", "18b", 0.0408, 0.3722, 0.0624], ["O", "18b", 0.0179, 0.1811, 0.0683], ["O", "18b", 0.1336, 0.4684, 0.1248], ["O", "18b", 0.1477, 0.4754, 0.001], ["O", "18b", 0.1692, 0.4827, 0.3866]], "relaxed_in": "r²SCAN", "starting_structure": "a calculated one from the Materials Project"}, "ground_state": {"method": "r²SCAN", "program": "dft", "energy_above_hull_meV_per_atom": 62, "magnetic_order": "antiferromagnetic"}, "notes_on_the_results": {"notes": ["The gap of these bands, 1.10 eV, is well under HSE06's, 2.34, but HSE06 can overstate the gaps of such compounds, so either may be the nearer.", "The remaining notes are on the crystal's structure and ground state.", "Without a U, the gap in r²SCAN of a compound with moments on an open d shell can be several times too narrow."], "on_the_method": {"known_error": "We have no test on magnets or on bands as narrow as its electrons' and holes', whose masses depend strongly on the functional, and whose real carriers often hop as small polarons."}}, "run_times": {"this_property": ["r²SCAN single point with band energies, 4 runs (36 atoms, 98 k-points, spin-polarised): from 35 s (bands at 23 k-points) to 4.7 min (bands at 320 k-points) on 16 vCPUs (AMD EPYC), summing to 12 min.", "BoltzTraP2, band interpolation and Boltzmann transport (36 atoms, 16 bands, 172 irreducible k-points): 5 s on 4 vCPUs (AMD EPYC).", "Together these used 3.1 vCPU-hours."]}}